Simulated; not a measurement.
{"formula": "SmCrO3", "space_group": "Pnma", "property": "relaxed structure and ground state", "method": {"name": "rVV10", "program": "VASP 6.6.1", "in_general": "The crystal is relaxed with density functional theory in VASP, a plane-wave PAW code, using rVV10, a nonlocal van der Waals functional, with spin. DFT starts from a learned potential's guess (PET-MAD or PET-OMat) where that lies near the starting structure, and from the starting structure too where the guess goes far. A few collinear magnetic orders are tried wherever a moment survives, and the relaxation keeps the starting symmetry unless such an order lowers it. All this is at 0 K, for perfectly ordered crystals, without zero-point energy, spin–orbit coupling or a Hubbard U. VASP gives the energies, forces and stresses, and our own optimiser moves the atoms and the cell, with the stress corrected for the finite cutoff.", "caveats": ["Sm's empty 4f level may really lie below the conduction band, and narrow the gap.", "Holding 4f in the core can leave false steps in formation energy against La and Lu, which keep it in the valence. We haven't measured them in rVV10. A frozen 4f shell overstates the lanthanides' contraction. In our r²SCAN tests against measured cells, insulators' volumes were typically 2% too large with Pr or Nd and 1 to 2% too small with Dy to Tm, against 0.5% too large with Y, La or Lu.", "This functional's exchange is a GGA's, which makes a magnetic insulator's gap far too narrow, or closes it. In our test rev-vdW-DF2 gave NiCl₂ 1.0 eV, where HSE06 gave 4.2.", "Our PAW files hold the 4f electrons of Sm in the core, as those of a trivalent ion, so its 4f moments and levels are left out unless a method treats that shell by name."]}, "notes": ["Sm is calculated as trivalent, with its 4f electrons held in the core, so their moment and levels are left out.", "This functional's exchange is a GGA's, which makes a magnetic insulator's gap far too narrow, or closes it. In our test rev-vdW-DF2 gave NiCl₂ 1.0 eV, where HSE06 gave 4.2."], "structure": {"cell": {"a": 5.603, "b": 7.714, "c": 5.395}, "sites": [["Sm", "4c", 0.0584, 0.25, 0.4864], ["Cr", "4a", 0, 0, 0], ["O", "4c", 0.4755, 0.25, 0.5903], ["O", "8d", 0.2044, 0.5471, 0.701]], "relaxed_in": "rVV10", "starting_structure": "a calculated one from the Materials Project", "before_relaxation": {"space_group": "Pnma", "cell": {"a": 5.547, "b": 7.654, "c": 5.352}, "sites": [["Sm", "4c", 0.058, 0.25, 0.4856], ["Cr", "4a", 0, 0, 0], ["O", "4c", 0.474, 0.25, 0.5926], ["O", "8d", 0.2038, 0.5486, 0.7014]]}}, "values": {"volume_Å3_per_atom": 11.66, "density_g_per_cm3": 7.13, "formation_energy_eV_per_atom": -2.976, "band_gap_eV": 1.54, "least_direct_gap_eV": 1.56, "magnetic_order_without_4f_moments": "antiferromagnetic", "net_spin_moment_without_4f_moments_μB_per_formula_unit": 0.0, "largest_atomic_spin_moment_without_4f_moments_μB": 2.24}, "notes_on_the_results": {"notes": ["Relaxed SmCrO₃: space group Pnma, 20 atoms in the primitive cell, 11.66 Å³ per atom, 7.13 g/cm³", "Neighbours: Sm has 8 O at 2.33 to 2.69 Å [1 more O at 3.15 Å]. Cr has 6 O (2 at 1.99 and 4 at 2.01 Å) [CrO₆ octahedron]. O1 has 2 Cr at 1.99 Å (151° apart) and 2 Sm at 2.33 and 2.40 Å. O2 has 2 Cr at 2.01 Å (150° apart) and 3 Sm (1 at 2.37, 1 at 2.57 and 1 at 2.69 Å). The shortest Sm–Cr distance is 3.14 Å, Sm–Sm 3.79 Å and Cr–Cr 3.86 Å.", "Formation energy: −2.976 eV per atom, from rhombohedral Sm (space group R-3m), antiferromagnetic bcc Cr (space group Im-3m) and O₂ molecules.", "Holding 4f in the core can leave false steps in formation energy against La and Lu, which keep it in the valence. We haven't measured them in rVV10. A frozen 4f shell overstates the lanthanides' contraction. In our r²SCAN tests against measured cells, insulators' volumes were typically 2% too large with Pr or Nd and 1 to 2% too small with Dy to Tm, against 0.5% too large with Y, La or Lu. Sm's empty 4f level may really lie below the conduction band, and narrow the gap.", "Magnetism: antiferromagnetic, with no net moment. Spins are opposed in all of the Cr–Cr pairs at 3.86 Å and in all at 3.89 Å. The spins form alternating (110) layers, 2.3 Å apart. The pairs that O bridges at over 140° are Cr–O–Cr at 3.86 Å (151°) and 3.89 Å (150°), all opposed. The moments within atomic spheres, whose radii are about 0.4 of each atom's shortest bond and so grow with it, are Cr ±2.24 μB. Sm's 4f moment is left out, since its 4f electrons are held in the core.", "This is the lowest state found from 18 collinear starts. On the structure relaxed from parallel spins, rougher runs with fewer k-points give the states these energies in meV per Cr, by the share of Cr–Cr pairs that are opposed: this order (all at 3.86 Å, all at 3.90 Å and none at 5.40 Å), −61; half at 3.86 Å, all at 3.90 Å and none at 5.40 Å, −51; all at 3.86 Å, half at 3.90 Å and none at 5.40 Å, −43; all at 3.86 Å, half at 3.90 Å and all at 5.40 Å, −43; parallel, 0. With each relaxed and with the full k-points, this state lies 65 meV per Cr below parallel spins. The list leaves out further states, from −43 up.", "Band gap (rVV10): 1.54 eV, indirect, from the zone-boundary point k = (0.5, 0, 0.5) to Γ. The least direct gap is 1.56 eV, at Γ. Here k is in the reciprocal axes of the conventional cell."]}, "run_times": {"this_calculation": ["The learned potential PET-OMat, first guess at the structure, which DFT may not use (20 atoms): 10 s on 4 vCPUs (AMD EPYC).", "VASP, rVV10 single point, 23 runs: from 27 s (20 atoms, 24 k-points, light settings) to 5.3 min (40 atoms, 16 k-points, spin-polarised, light settings) on 32 vCPUs, summing to 62 min.", "The learned potential PET-OMat, finite-difference Hessian to precondition DFT's relaxation, 2 runs (20 atoms): 11 to 12 s each on 4 vCPUs (Intel Xeon).", "VASP, rVV10 relaxation, 2 runs (20 atoms, 24 k-points, spin-polarised, 3 steps): 3.5 to 4.0 min each on 32 vCPUs.", "VASP, rVV10 single point with band energies (20 atoms, 96 k-points, bands at 166 k-points, spin-polarised): 13 min on 32 vCPUs (AMD EPYC).", "Together these used 44 vCPU-hours."]}}